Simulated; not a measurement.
{"formula": "TiFeRuGe", "space_group": "F-43m", "property": "band gap", "method": {"name": "HSE06, without phonons or spin–orbit coupling, but for the values that name the coupling", "program": "dft", "known_error": "In our tests on eight compounds of Cr, Fe, Co or Ni without moments, HSE06's gap was always wider than the measured one, by 0.5 to 2.3 eV, about as much as it lay above plain r²SCAN's."}, "notes": ["In our tests on eight semiconductors of Ru or Ir, HSE06's gaps were 0.3 eV wider than measured on average, and r²SCAN's were the nearer in six.", "The remaining notes are on the crystal's structure and ground state.", "r²SCAN puts the magnetic metals Cr, Fe and Co too low in energy beside many of their compounds, so one that has been made can seem unstable, most of all where that element is among its competing phases."], "structure": {"cell": {"a": 5.907}, "sites": [["Ti", "4a", 0, 0, 0], ["Fe", "4c", 0.25, 0.25, 0.25], ["Ru", "4d", 0.75, 0.75, 0.75], ["Ge", "4b", 0.5, 0.5, 0.5]], "relaxed_in": "r²SCAN", "starting_structure": "a calculated one from the Open Quantum Materials Database"}, "values": {"band_gap_eV": 1.34, "gap_type": "indirect", "valence_top_at": "Γ", "conduction_bottom_at": "X", "least_direct_gap_eV": 1.49, "least_direct_gap_at": "Γ", "band_gap_with_spin_orbit_eV": 1.34}, "ground_state": {"method": "r²SCAN", "program": "dft", "energy_above_hull_meV_per_atom": 84, "band_gap_eV": 0.4, "magnetic_order": "none"}, "notes_on_the_results": {"notes": ["Spin–orbit coupling doesn't change the gap in r²SCAN on this structure, and so is taken not to change HSE06's."]}, "run_times": {"this_property": ["HSE06 single point with band energies (4 atoms, 7×7×7 k-mesh, bands at 2 k-points): 10 s on 16 vCPUs (AMD EPYC).", "r²SCAN+SOC single point with band energies (4 atoms, 7×7×7 k-mesh, with a search for the band edges over many further k-points): 11 s on 4 vCPUs (AMD EPYC).", "Together these used 3.4 vCPU-minutes.", "Of these, the runs added for a study of the band edges with spin–orbit coupling (methods run: r²SCAN+SOC) used 44 vCPU-seconds.", "A calculation may also rest on runs that weren't added for it."]}}